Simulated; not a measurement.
{"material": "amorphous MgO on GaAs", "family": "amorphous insulators on silicon, germanium and other cubic channels", "design": {"channel": "GaAs", "host": "Mg", "guest": null, "share": 0.4, "nitrogen": 0}, "what": "one periodic stack of amorphous MgO and GaAs(001), with two interfaces", "formula": "Ga48Mg83As40O95", "method": "A stack is periodic, with two abrupt interfaces on GaAs(001), and has no native oxide, interlayer, hydrogen or fixed charge. Both of the channel's faces end in Ga. The insulator has just enough extra anions to take the electrons of the faces' cut bonds. The insulator was melted and quenched between the faces by the learned potential PET-MAD, with every mass set to 25 u, under restraints that keep the channel whole, its back bonds free of anions, the anions apart and the film unpolarised. Then r²SCAN relaxed it for up to about eight steps at one k-point, with the channel's inner planes held, and lined up the two sides by the potentials at their atoms. The insulator's edges are medians over 6 cells of the glass alone, which PET-MAD quenched and r²SCAN relaxed. They are from PBE0 with 1/ε∞ of exact exchange, in one snapshot of PET-MAD's zero-point and 300 K vibrations. The channel's edges are HSE06's at r²SCAN's lattice, with the valence edge raised as spin–orbit coupling raises r²SCAN's. The code is our DFT code, but for the channel's lattice and spin–orbit shift and the glass's ε∞, which are VASP's.", "check_against_measurements": {"summary": "This method failed its check, against internal photoemission from one group on 12 channels and photoemission from seven groups on silicon. Between channels, a change in the insulator's conduction edge over the channel's valence edge was 0.68 eV off (root mean square), where 0.5 was allowed and predicting no change gives 0.70. A change of insulator was 0.69 eV off for electrons, against 0.64, and 0.87 for holes, against 0.92. Without silica, both were about twice as far off as predicting no change. Against internal photoemission, the conduction edges of insulators other than silica lay 0.5 eV too low on silicon, on average, and 0.5 eV too high on germanium. Barriers for holes were 0.7 eV too high on average, and Al₂O₃'s and HfO₂'s on silicon 0.9 to 2.3 eV too high. Nine of the alloy channels weren't compared, SiGe among them. The channel's gap, which the barrier for electrons subtracts, is unchecked, as are the density, the permittivity and the bonds.", "properties": {}}, "caveats": ["The potential feels no long-range field, and it sets where the ions near the interface end up, and so the interface's dipole. Melting eight pairs again in r²SCAN moved their mean barriers by up to 0.7 eV, and the standard errors leave that out.", "A stack has a gap if r²SCAN gives it over 0.3 eV at its one k-point. The others are averaged in, and the mean is unsound if they are the majority.", "By our own rule, a cell is partly crystallised if its cations' strongest Bragg peak is over half a perfect crystal's. Glassy ones have 0.15 to 0.4 of it, and some lie between.", "The hybrid's gaps of these glasses can miss those of real films by about 2 eV either way. Silica's is 9.9 eV against a measured 8.9 (Afanas'ev and Stesmans, 2000)."], "this_stack": {"electron_barrier_ev": 1.323, "hole_barrier_ev": 3.106, "r2scan_gap_at_one_k_point_ev": 1.771}, "mean_of_all_stacks": {"electron_barrier_ev": 1.651, "hole_barrier_ev": 2.778, "percent_with_a_gap": 100.0}, "partly_crystallised": false, "strongest_bragg_peak_of_the_cations": 0.192, "mean_atom_of_the_channel_faces": {"bonds_to_insulator_anions": 2.0, "bonds_to_insulator_cations": 0.562, "bonds_along_the_face": 0.0, "share_with_under_four_bonds": 0.0}, "largest_force_left_ev_angstrom": 0.07, "quench_ps": 13.8, "structure_from_learned_potential": {"lattice_angstrom": [[11.336, 0.0, 0.0], [0.0, 11.336, 0.0], [0.0, 0.0, 32.834]], "sites_fractional": [["Ga", 0.9782, 0.9977, 0.4342], ["Ga", 0.2727, 0.2479, 0.4284], ["Ga", 0.9992, 0.4802, 0.4284], ["Ga", 0.263, 0.8001, 0.44], ["Ga", 0.4997, 0.9953, 0.4281], ["Ga", 0.7805, 0.2746, 0.4324], ["Ga", 0.4745, 0.4915, 0.434], ["Ga", 0.7993, 0.7572, 0.4314], ["As", 0.1311, 0.3627, 0.3883], ["As", 0.387, 0.1251, 0.3832], ["As", 0.1231, 0.8869, 0.3916], ["As", 0.3634, 0.6372, 0.3946], ["As", 0.6223, 0.3778, 0.3921], ["As", 0.874, 0.1302, 0.3882], ["As", 0.6367, 0.8666, 0.3918], ["As", 0.8918, 0.6217, 0.3853], ["Ga", 0.9999, 0.2472, 0.3441], ["Ga", 0.2494, 0.0013, 0.3449], ["Ga", 0.0083, 0.7566, 0.3449], ["Ga", 0.2525, 0.5052, 0.3471], ["Ga", 0.5086, 0.2573, 0.344], ["Ga", 0.7481, 0.9991, 0.3461], ["Ga", 0.4998, 0.7499, 0.348], ["Ga", 0.7485, 0.5013, 0.3464], ["As", 0.125, 0.125, 0.3021], ["As", 0.375, 0.375, 0.3021], ["As", 0.125, 0.625, 0.3021], ["As", 0.375, 0.875, 0.3021], ["As", 0.625, 0.125, 0.3021], ["As", 0.875, 0.375, 0.3021], ["As", 0.625, 0.625, 0.3021], ["As", 0.875, 0.875, 0.3021], ["Ga", 0.0, 0.0, 0.259], ["Ga", 0.25, 0.25, 0.259], ["Ga", 0.0, 0.5, 0.259], ["Ga", 0.25, 0.75, 0.259], ["Ga", 0.5, 0.0, 0.259], ["Ga", 0.75, 0.25, 0.259], ["Ga", 0.5, 0.5, 0.259], ["Ga", 0.75, 0.75, 0.259], ["As", 0.125, 0.375, 0.2158], ["As", 0.375, 0.125, 0.2158], ["As", 0.125, 0.875, 0.2158], ["As", 0.375, 0.625, 0.2158], ["As", 0.625, 0.375, 0.2158], ["As", 0.875, 0.125, 0.2158], ["As", 0.625, 0.875, 0.2158], ["As", 0.875, 0.625, 0.2158], ["Ga", 0.0, 0.25, 0.1726], ["Ga", 0.25, 0.0, 0.1726], ["Ga", 0.0, 0.75, 0.1726], ["Ga", 0.25, 0.5, 0.1726], ["Ga", 0.5, 0.25, 0.1726], ["Ga", 0.75, 0.0, 0.1726], ["Ga", 0.5, 0.75, 0.1726], ["Ga", 0.75, 0.5, 0.1726], ["As", 0.125, 0.125, 0.1295], ["As", 0.375, 0.375, 0.1295], ["As", 0.125, 0.625, 0.1295], ["As", 0.375, 0.875, 0.1295], ["As", 0.625, 0.125, 0.1295], ["As", 0.875, 0.375, 0.1295], ["As", 0.625, 0.625, 0.1295], ["As", 0.875, 0.875, 0.1295], ["Ga", 0.0055, 0.0015, 0.0861], ["Ga", 0.2505, 0.2467, 0.088], ["Ga", 0.0006, 0.5001, 0.0875], ["Ga", 0.2545, 0.7523, 0.0835], ["Ga", 0.5037, 0.999, 0.0863], ["Ga", 0.7498, 0.2507, 0.0854], ["Ga", 0.4979, 0.5089, 0.0836], ["Ga", 0.7476, 0.7488, 0.0862], ["As", 0.1266, 0.3722, 0.0466], ["As", 0.3814, 0.1302, 0.0439], ["As", 0.1385, 0.8906, 0.0413], ["As", 0.3824, 0.6398, 0.0359], ["As", 0.629, 0.3821, 0.0424], ["As", 0.8898, 0.1344, 0.0427], ["As", 0.6297, 0.8775, 0.0406], ["As", 0.8787, 0.6271, 0.0439], ["Ga", 0.9987, 0.2755, 0.9973], ["Ga", 0.2863, 0.0028, 0.9948], ["Ga", 0.9991, 0.7651, 0.0061], ["Ga", 0.2601, 0.4815, 0.0051], ["Ga", 0.472, 0.2848, 0.0031], ["Ga", 0.7888, 0.9859, 0.0053], ["Ga", 0.5012, 0.794, 0.9855], ["Ga", 0.7748, 0.4882, 0.0], ["O", 0.8842, 0.3802, 0.9821], ["Mg", 0.2691, 0.8548, 0.9178], ["Mg", 0.0713, 0.1778, 0.8142], ["Mg", 0.0664, 0.1224, 0.5946], ["O", 0.7586, 0.0966, 0.651], ["Mg", 0.5634, 0.3654, 0.7754], ["O", 0.8658, 0.6091, 0.6392], ["O", 0.872, 0.8881, 0.4541], ["Mg", 0.533, 0.6417, 0.7071], ["Mg", 0.9108, 0.72, 0.6852], ["O", 0.4014, 0.9358, 0.5503], ["Mg", 0.3419, 0.5228, 0.9257], ["O", 0.5783, 0.2472, 0.7215], ["O", 0.9951, 0.5927, 0.8159], ["O", 0.9426, 0.1833, 0.7749], ["O", 0.2738, 0.9431, 0.6404], ["Mg", 0.802, 0.2698, 0.7882], ["Mg", 0.668, 0.0441, 0.5016], ["Mg", 0.0045, 0.4301, 0.8437], ["Mg", 0.0344, 0.3936, 0.5637], ["O", 0.62, 0.9241, 0.6089], ["Mg", 0.2642, 0.0894, 0.7618], ["O", 0.9895, 0.8167, 0.5338], ["Mg", 0.3803, 0.6098, 0.7721], ["Mg", 0.7559, 0.8471, 0.9379], ["O", 0.0272, 0.0683, 0.483], ["O", 0.2577, 0.7345, 0.7958], ["Mg", 0.8439, 0.5922, 0.5779], ["O", 0.499, 0.7036, 0.5425], ["Mg", 0.7231, 0.0564, 0.5917], ["O", 0.9428, 0.3776, 0.6178], ["O", 0.0118, 0.5678, 0.5633], ["Mg", 0.4735, 0.1086, 0.7218], ["O", 0.373, 0.8811, 0.9683], ["O", 0.1174, 0.9452, 0.9025], ["Mg", 0.2678, 0.2894, 0.8441], ["O", 0.516, 0.0906, 0.4759], ["Mg", 0.4157, 0.8701, 0.742], ["O", 0.3852, 0.9019, 0.4514], ["O", 0.8335, 0.347, 0.7031], ["O", 0.561, 0.0687, 0.8934], ["O", 0.5942, 0.7798, 0.9344], ["Mg", 0.6777, 0.3278, 0.5191], ["O", 0.9944, 0.9741, 0.6149], ["O", 0.5029, 0.3299, 0.5318], ["Mg", 0.8138, 0.1912, 0.864], ["O", 0.4412, 0.0253, 0.779], ["Mg", 0.1837, 0.0614, 0.681], ["Mg", 0.9119, 0.0164, 0.7591], ["O", 0.8571, 0.3473, 0.8422], ["Mg", 0.6054, 0.7113, 0.8147], ["Mg", 0.601, 0.3845, 0.9325], ["Mg", 0.4568, 0.5385, 0.5317], ["Mg", 0.5288, 0.3991, 0.7004], ["O", 0.0661, 0.7379, 0.9569], ["O", 0.7317, 0.2801, 0.909], ["O", 0.7477, 0.9681, 0.7532], ["O", 0.5463, 0.5443, 0.4795], ["Mg", 0.3246, 0.2584, 0.655], ["Mg", 0.8992, 0.9943, 0.6648], ["Mg", 0.7112, 0.4438, 0.8366], ["O", 0.7191, 0.6096, 0.8552], ["Mg", 0.5594, 0.2729, 0.5905], ["Mg", 0.1484, 0.8628, 0.777], ["Mg", 0.1823, 0.7884, 0.7002], ["Mg", 0.8885, 0.1322, 0.5158], ["O", 0.1645, 0.1988, 0.6363], ["O", 0.2377, 0.9355, 0.7306], ["O", 0.6947, 0.2011, 0.5621], ["O", 0.3459, 0.7121, 0.7001], ["O", 0.7323, 0.0093, 0.9542], ["Mg", 0.3444, 0.0158, 0.8344], ["Mg", 0.6949, 0.7608, 0.6264], ["O", 0.5242, 0.2342, 0.9526], ["Mg", 0.818, 0.831, 0.5116], ["Mg", 0.1384, 0.6132, 0.778], ["O", 0.6909, 0.1566, 0.8184], ["Mg", 0.5447, 0.9016, 0.885], ["O", 0.2454, 0.5116, 0.7492], ["O", 0.6436, 0.8731, 0.5035], ["O", 0.5468, 0.3621, 0.8344], ["Mg", 0.86, 0.3994, 0.923], ["Mg", 0.4396, 0.246, 0.4859], ["O", 0.8124, 0.9978, 0.5432], ["Mg", 0.5483, 0.1954, 0.8508], ["O", 0.2649, 0.6821, 0.9026], ["O", 0.7928, 0.445, 0.5432], ["O", 0.9897, 0.5078, 0.8981], ["O", 0.1746, 0.0139, 0.8115], ["O", 0.5024, 0.9521, 0.6951], ["Mg", 0.1407, 0.1856, 0.5166], ["Mg", 0.9719, 0.2405, 0.7186], ["Mg", 0.2139, 0.4636, 0.4934], ["O", 0.2877, 0.4288, 0.8772], ["Mg", 0.2289, 0.3398, 0.7417], ["O", 0.3787, 0.8844, 0.8701], ["O", 0.6511, 0.8741, 0.8363], ["Mg", 0.7129, 0.2427, 0.6792], ["Mg", 0.1047, 0.682, 0.5291], ["O", 0.782, 0.6742, 0.481], ["O", 0.0682, 0.7364, 0.7422], ["O", 0.5071, 0.5116, 0.9098], ["Mg", 0.6346, 0.6215, 0.9097], ["Mg", 0.4124, 0.133, 0.9186], ["O", 0.9584, 0.8769, 0.8029], ["O", 0.8671, 0.8032, 0.8921], ["O", 0.1929, 0.3456, 0.538], ["O", 0.4581, 0.6287, 0.8275], ["Mg", 0.8167, 0.3082, 0.5858], ["O", 0.5574, 0.7551, 0.7543], ["O", 0.8855, 0.866, 0.9805], ["Mg", 0.6497, 0.969, 0.6659], ["Mg", 0.3465, 0.333, 0.5665], ["Mg", 0.1162, 0.6156, 0.9234], ["Mg", 0.0996, 0.9339, 0.5162], ["Mg", 0.5586, 0.8595, 0.557], ["Mg", 0.61, 0.7009, 0.4962], ["O", 0.0032, 0.0606, 0.7058], ["O", 0.6754, 0.347, 0.6281], ["O", 0.723, 0.4186, 0.7785], ["O", 0.2087, 0.8093, 0.4935], ["O", 0.3858, 0.4048, 0.981], ["O", 0.778, 0.7512, 0.5735], ["O", 0.87, 0.3999, 0.4518], ["Mg", 0.3333, 0.7667, 0.5381], ["Mg", 0.1372, 0.3736, 0.914], ["O", 0.9189, 0.0574, 0.86], ["O", 0.0539, 0.533, 0.4786], ["O", 0.1756, 0.5097, 0.6362], ["Mg", 0.2669, 0.5721, 0.588], ["O", 0.1004, 0.3401, 0.7062], ["Mg", 0.8712, 0.5238, 0.4958], ["Mg", 0.9003, 0.8769, 0.5788], ["O", 0.7514, 0.2002, 0.4823], ["O", 0.3729, 0.167, 0.8613], ["Mg", 0.6586, 0.1423, 0.9341], ["Mg", 0.8058, 0.45, 0.6534], ["O", 0.4032, 0.2044, 0.6031], ["Mg", 0.3632, 0.0081, 0.4986], ["Mg", 0.9326, 0.7172, 0.7776], ["Mg", 0.2757, 0.5366, 0.6879], ["O", 0.2829, 0.585, 0.5254], ["O", 0.221, 0.2423, 0.7891], ["O", 0.8176, 0.6723, 0.7367], ["Mg", 0.0511, 0.9543, 0.8482], ["O", 0.0531, 0.2474, 0.946], ["O", 0.4909, 0.4987, 0.7467], ["Mg", 0.1393, 0.8595, 0.6151], ["O", 0.179, 0.0512, 0.5538], ["O", 0.0644, 0.7578, 0.6569], ["O", 0.1023, 0.273, 0.8639], ["Mg", 0.9903, 0.8646, 0.9291], ["O", 0.7831, 0.8485, 0.6736], ["O", 0.2683, 0.086, 0.9469], ["Mg", 0.8218, 0.9124, 0.8451], ["O", 0.2069, 0.7354, 0.581], ["O", 0.4175, 0.4822, 0.5873], ["O", 0.9805, 0.2257, 0.5531], ["O", 0.3561, 0.3794, 0.4549], ["Mg", 0.4447, 0.4807, 0.8561], ["O", 0.3946, 0.4199, 0.6676], ["Mg", 0.6284, 0.0064, 0.7939], ["Mg", 0.332, 0.7265, 0.8496], ["Mg", 0.0439, 0.6143, 0.6225], ["Mg", 0.3255, 0.0416, 0.591], ["Mg", 0.8908, 0.6395, 0.8672], ["Mg", 0.7132, 0.8142, 0.7315], ["Mg", 0.4181, 0.8355, 0.6562], ["Mg", 0.0872, 0.3578, 0.6497], ["O", 0.6482, 0.5176, 0.6845], ["Mg", 0.7648, 0.5022, 0.7311], ["O", 0.1893, 0.4936, 0.9545], ["O", 0.2795, 0.1661, 0.4789], ["O", 0.5382, 0.7007, 0.647], ["O", 0.3134, 0.1734, 0.7095], ["Mg", 0.1215, 0.1176, 0.9159], ["O", 0.7269, 0.5138, 0.9459], ["Mg", 0.519, 0.5262, 0.6326]]}, "structure_after_r2scan": {"lattice_angstrom": [[11.336, 0.0, 0.0], [0.0, 11.336, 0.0], [0.0, 0.0, 32.834]], "sites_fractional": [["Ga", 0.971, 0.9911, 0.4334], ["Ga", 0.2644, 0.242, 0.4281], ["Ga", 0.991, 0.4783, 0.4281], ["Ga", 0.2568, 0.7932, 0.4394], ["Ga", 0.4943, 0.9904, 0.429], ["Ga", 0.7729, 0.269, 0.432], ["Ga", 0.4672, 0.483, 0.4347], ["Ga", 0.789, 0.752, 0.43], ["As", 0.1259, 0.3611, 0.3885], ["As", 0.3833, 0.122, 0.3835], ["As", 0.1189, 0.8835, 0.3911], ["As", 0.3609, 0.6327, 0.3948], ["As", 0.6169, 0.3749, 0.3921], ["As", 0.8705, 0.1274, 0.3877], ["As", 0.6317, 0.8652, 0.3914], ["As", 0.8874, 0.6196, 0.3845], ["Ga", 0.997, 0.2448, 0.3441], ["Ga", 0.2467, 0.9987, 0.3451], ["Ga", 0.0061, 0.7544, 0.3447], ["Ga", 0.2504, 0.5024, 0.3473], ["Ga", 0.505, 0.254, 0.3441], ["Ga", 0.7457, 0.9968, 0.346], ["Ga", 0.4967, 0.7474, 0.348], ["Ga", 0.7453, 0.498, 0.3464], ["As", 0.125, 0.125, 0.3021], ["As", 0.375, 0.375, 0.3021], ["As", 0.125, 0.625, 0.3021], ["As", 0.375, 0.875, 0.3021], ["As", 0.625, 0.125, 0.3021], ["As", 0.875, 0.375, 0.3021], ["As", 0.625, 0.625, 0.3021], ["As", 0.875, 0.875, 0.3021], ["Ga", 0.0, 0.0, 0.259], ["Ga", 0.25, 0.25, 0.259], ["Ga", 0.0, 0.5, 0.259], ["Ga", 0.25, 0.75, 0.259], ["Ga", 0.5, 0.0, 0.259], ["Ga", 0.75, 0.25, 0.259], ["Ga", 0.5, 0.5, 0.259], ["Ga", 0.75, 0.75, 0.259], ["As", 0.125, 0.375, 0.2158], ["As", 0.375, 0.125, 0.2158], ["As", 0.125, 0.875, 0.2158], ["As", 0.375, 0.625, 0.2158], ["As", 0.625, 0.375, 0.2158], ["As", 0.875, 0.125, 0.2158], ["As", 0.625, 0.875, 0.2158], ["As", 0.875, 0.625, 0.2158], ["Ga", 0.0, 0.25, 0.1726], ["Ga", 0.25, 0.0, 0.1726], ["Ga", 0.0, 0.75, 0.1726], ["Ga", 0.25, 0.5, 0.1726], ["Ga", 0.5, 0.25, 0.1726], ["Ga", 0.75, 0.0, 0.1726], ["Ga", 0.5, 0.75, 0.1726], ["Ga", 0.75, 0.5, 0.1726], ["As", 0.125, 0.125, 0.1295], ["As", 0.375, 0.375, 0.1295], ["As", 0.125, 0.625, 0.1295], ["As", 0.375, 0.875, 0.1295], ["As", 0.625, 0.125, 0.1295], ["As", 0.875, 0.375, 0.1295], ["As", 0.625, 0.625, 0.1295], ["As", 0.875, 0.875, 0.1295], ["Ga", 0.0028, 0.0023, 0.0863], ["Ga", 0.2506, 0.2453, 0.0881], ["Ga", 0.999, 0.4997, 0.0872], ["Ga", 0.2536, 0.7514, 0.084], ["Ga", 0.5039, 0.9978, 0.0863], ["Ga", 0.749, 0.25, 0.085], ["Ga", 0.497, 0.5075, 0.0834], ["Ga", 0.7479, 0.7471, 0.0859], ["As", 0.1195, 0.3647, 0.0471], ["As", 0.3765, 0.1236, 0.0443], ["As", 0.1328, 0.8863, 0.0422], ["As", 0.375, 0.6341, 0.0359], ["As", 0.6233, 0.3768, 0.0419], ["As", 0.8842, 0.1294, 0.0419], ["As", 0.6228, 0.8699, 0.0411], ["As", 0.8751, 0.6226, 0.0428], ["Ga", 0.9928, 0.27, 0.9964], ["Ga", 0.2772, 0.9927, 0.9962], ["Ga", 0.9956, 0.7622, 0.0056], ["Ga", 0.249, 0.4752, 0.0056], ["Ga", 0.4624, 0.2788, 0.0034], ["Ga", 0.7808, 0.9777, 0.0059], ["Ga", 0.4882, 0.7825, 0.9865], ["Ga", 0.7681, 0.4826, 0.9992], ["O", 0.8801, 0.377, 0.9826], ["Mg", 0.2499, 0.8337, 0.9198], ["Mg", 0.0639, 0.1708, 0.81], ["Mg", 0.0484, 0.1062, 0.5941], ["O", 0.7429, 0.0806, 0.6507], ["Mg", 0.5429, 0.3475, 0.7754], ["O", 0.8441, 0.5935, 0.6393], ["O", 0.8639, 0.8816, 0.4523], ["Mg", 0.5128, 0.6251, 0.7073], ["Mg", 0.8897, 0.7038, 0.6853], ["O", 0.3864, 0.9271, 0.5496], ["Mg", 0.3306, 0.506, 0.927], ["O", 0.5599, 0.2296, 0.7206], ["O", 0.9725, 0.5764, 0.8155], ["O", 0.9243, 0.1664, 0.7757], ["O", 0.2555, 0.9285, 0.6403], ["Mg", 0.7815, 0.2504, 0.7894], ["Mg", 0.6545, 0.0415, 0.5045], ["Mg", 0.9821, 0.4138, 0.8428], ["Mg", 0.0196, 0.3815, 0.5637], ["O", 0.609, 0.9101, 0.6072], ["Mg", 0.2513, 0.0717, 0.7614], ["O", 0.9763, 0.8044, 0.5317], ["Mg", 0.3586, 0.5908, 0.7726], ["Mg", 0.7404, 0.8332, 0.9404], ["O", 0.0175, 0.0599, 0.4825], ["O", 0.235, 0.7169, 0.7969], ["Mg", 0.8271, 0.5757, 0.5775], ["O", 0.4843, 0.6956, 0.5411], ["Mg", 0.7146, 0.0406, 0.5913], ["O", 0.9257, 0.3659, 0.6172], ["O", 0.997, 0.5556, 0.5636], ["Mg", 0.457, 0.0904, 0.7211], ["O", 0.3606, 0.8709, 0.9691], ["O", 0.1039, 0.9333, 0.9018], ["Mg", 0.2545, 0.2764, 0.8432], ["O", 0.5048, 0.085, 0.4767], ["Mg", 0.3967, 0.853, 0.7417], ["O", 0.3781, 0.8957, 0.4501], ["O", 0.815, 0.3308, 0.7022], ["O", 0.542, 0.0544, 0.8948], ["O", 0.579, 0.7658, 0.936], ["Mg", 0.6623, 0.3179, 0.5181], ["O", 0.9774, 0.9569, 0.6148], ["O", 0.4879, 0.3191, 0.5328], ["Mg", 0.7945, 0.1734, 0.8659], ["O", 0.4226, 0.0082, 0.7792], ["Mg", 0.1663, 0.0449, 0.6811], ["Mg", 0.8934, 0.9987, 0.7597], ["O", 0.8346, 0.3306, 0.8434], ["Mg", 0.5853, 0.6953, 0.8144], ["Mg", 0.5924, 0.3723, 0.9333], ["Mg", 0.4414, 0.5305, 0.5319], ["Mg", 0.5052, 0.3809, 0.7004], ["O", 0.0654, 0.7372, 0.9563], ["O", 0.7212, 0.2638, 0.9125], ["O", 0.7307, 0.9474, 0.7553], ["O", 0.5383, 0.5322, 0.4807], ["Mg", 0.3058, 0.2404, 0.6542], ["Mg", 0.882, 0.9768, 0.6648], ["Mg", 0.692, 0.4287, 0.8358], ["O", 0.7012, 0.5942, 0.8542], ["Mg", 0.5451, 0.252, 0.5892], ["Mg", 0.1277, 0.8469, 0.7778], ["Mg", 0.1618, 0.7713, 0.701], ["Mg", 0.8779, 0.1205, 0.5143], ["O", 0.1457, 0.183, 0.6357], ["O", 0.2198, 0.9172, 0.7313], ["O", 0.678, 0.1811, 0.5593], ["O", 0.3259, 0.6954, 0.6996], ["O", 0.715, 0.9958, 0.9561], ["Mg", 0.3212, 0.9982, 0.8357], ["Mg", 0.6787, 0.7453, 0.6254], ["O", 0.5081, 0.2249, 0.9528], ["Mg", 0.8062, 0.8254, 0.5095], ["Mg", 0.1158, 0.5978, 0.7776], ["O", 0.6713, 0.1377, 0.8194], ["Mg", 0.5246, 0.8867, 0.8863], ["O", 0.2231, 0.497, 0.7484], ["O", 0.6308, 0.8677, 0.5027], ["O", 0.5272, 0.3433, 0.8346], ["Mg", 0.8502, 0.3825, 0.9235], ["Mg", 0.4261, 0.2381, 0.4863], ["O", 0.8046, 0.9857, 0.5424], ["Mg", 0.5263, 0.1761, 0.8505], ["O", 0.2526, 0.663, 0.9035], ["O", 0.7779, 0.4323, 0.542], ["O", 0.9768, 0.4938, 0.8979], ["O", 0.1535, 0.0028, 0.8109], ["O", 0.4856, 0.9341, 0.6946], ["Mg", 0.1284, 0.1748, 0.5163], ["Mg", 0.9514, 0.2229, 0.7186], ["Mg", 0.2002, 0.4538, 0.4929], ["O", 0.2767, 0.4097, 0.8791], ["Mg", 0.2162, 0.3242, 0.7398], ["O", 0.3589, 0.8674, 0.8713], ["O", 0.6297, 0.8557, 0.8377], ["Mg", 0.6947, 0.2269, 0.6783], ["Mg", 0.089, 0.6691, 0.5279], ["O", 0.7691, 0.668, 0.4789], ["O", 0.0454, 0.7224, 0.7426], ["O", 0.4963, 0.4971, 0.9101], ["Mg", 0.6219, 0.6093, 0.9095], ["Mg", 0.395, 0.1223, 0.9197], ["O", 0.939, 0.8617, 0.8047], ["O", 0.8471, 0.7811, 0.8945], ["O", 0.1783, 0.3356, 0.5375], ["O", 0.4387, 0.6118, 0.8273], ["Mg", 0.8029, 0.2913, 0.5844], ["O", 0.537, 0.7389, 0.7543], ["O", 0.8777, 0.8589, 0.9808], ["Mg", 0.6317, 0.9526, 0.6643], ["Mg", 0.3313, 0.3237, 0.5674], ["Mg", 0.1014, 0.6028, 0.9248], ["Mg", 0.087, 0.9226, 0.5155], ["Mg", 0.5427, 0.851, 0.5558], ["Mg", 0.599, 0.6929, 0.496], ["O", 0.9845, 0.0425, 0.7064], ["O", 0.6621, 0.3261, 0.626], ["O", 0.7029, 0.3991, 0.7781], ["O", 0.2, 0.8038, 0.4922], ["O", 0.3776, 0.4015, 0.9827], ["O", 0.7642, 0.7352, 0.5725], ["O", 0.8623, 0.3955, 0.4501], ["Mg", 0.3183, 0.7572, 0.5379], ["Mg", 0.123, 0.364, 0.9115], ["O", 0.8903, 0.0324, 0.8666], ["O", 0.042, 0.5286, 0.4788], ["O", 0.1561, 0.4935, 0.6356], ["Mg", 0.2462, 0.5613, 0.5873], ["O", 0.0821, 0.3201, 0.7066], ["Mg", 0.8554, 0.5164, 0.4946], ["Mg", 0.8872, 0.8592, 0.5776], ["O", 0.7422, 0.1935, 0.4813], ["O", 0.3509, 0.149, 0.8625], ["Mg", 0.6408, 0.1277, 0.9353], ["Mg", 0.7863, 0.4327, 0.6524], ["O", 0.3863, 0.1901, 0.6025], ["Mg", 0.3508, 0.9986, 0.4976], ["Mg", 0.9094, 0.7026, 0.7779], ["Mg", 0.2547, 0.5221, 0.6872], ["O", 0.268, 0.5758, 0.5245], ["O", 0.2155, 0.2278, 0.7874], ["O", 0.795, 0.6552, 0.7366], ["Mg", 0.0295, 0.9484, 0.8484], ["O", 0.0392, 0.2384, 0.9442], ["O", 0.4694, 0.4804, 0.747], ["Mg", 0.1219, 0.8423, 0.6159], ["O", 0.1625, 0.0405, 0.5534], ["O", 0.0456, 0.7393, 0.6571], ["O", 0.0841, 0.2691, 0.8593], ["Mg", 0.9733, 0.8541, 0.9276], ["O", 0.7647, 0.833, 0.6738], ["O", 0.2533, 0.0789, 0.9499], ["Mg", 0.8005, 0.8914, 0.8473], ["O", 0.1927, 0.7258, 0.5801], ["O", 0.3982, 0.4748, 0.5874], ["O", 0.9636, 0.214, 0.5533], ["O", 0.3479, 0.3722, 0.4546], ["Mg", 0.4304, 0.4653, 0.857], ["O", 0.3707, 0.4014, 0.6679], ["Mg", 0.6099, 0.9873, 0.7949], ["Mg", 0.3132, 0.7101, 0.85], ["Mg", 0.0215, 0.5946, 0.6236], ["Mg", 0.3067, 0.0278, 0.5906], ["Mg", 0.8732, 0.6221, 0.8673], ["Mg", 0.692, 0.7984, 0.7309], ["Mg", 0.3974, 0.8181, 0.6563], ["Mg", 0.0684, 0.3406, 0.65], ["O", 0.6242, 0.4976, 0.6835], ["Mg", 0.7429, 0.484, 0.7305], ["O", 0.1749, 0.4796, 0.9554], ["O", 0.2675, 0.158, 0.4784], ["O", 0.5208, 0.6876, 0.6471], ["O", 0.297, 0.1538, 0.7083], ["Mg", 0.1082, 0.101, 0.9188], ["O", 0.7182, 0.5032, 0.9453], ["Mg", 0.5003, 0.5135, 0.6328]]}, "definitions": "The barrier for holes is the channel's valence edge less the insulator's, and that for electrons is the insulator's conduction edge less the channel's. By our own rule, the glass's valence edge passes over one filled level for every 20 anions, which in oxides usually puts it 0.2 to 0.7 eV under the highest, and with nitrogen can put it further. Its conduction edge passes over up to as many empty levels that are spread over fewer than ten atoms.", "run_times": ["r²SCAN and HSE06 on the channel's crystal in our DFT code (8 atoms): 46 s on 16 vCPUs (Intel Xeon).", "melt, quench and vibrations of the glass with PET-MAD, 6 runs (132 atoms): 2,167 to 2,276 s each on 4 vCPUs (AMD EPYC).", "r²SCAN relaxation of the glass in our DFT code, 6 runs (132 atoms): 111 to 925 s each on 16 vCPUs (AMD EPYC, Intel Xeon).", "levels of the glass in our DFT code, once with HSE06 and twice with dielectric-dependent PBE0, 6 runs (132 atoms): 323 to 548 s each on 16 vCPUs (AMD EPYC).", "melt and quench of the insulator on the channel with PET-MAD, 10 runs (266 atoms): 1,329 to 1,703 s each on 16 vCPUs (AMD EPYC).", "r²SCAN relaxation of the stack in our DFT code, 10 runs (266 atoms): 196 to 544 s each on 16 vCPUs (AMD EPYC, Intel Xeon)."]}